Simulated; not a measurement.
{"formula": "KLiPaSe3", "space_group": "P2_1/m", "property": "relaxed structure and formation energy", "method": {"name": "r²SCAN+rVV10", "program": "dft", "known_error": "On compounds of Pa to Cm in our tests, with or without rVV10, it missed over 50 measured formation enthalpies by 0.07 to 0.08 eV per atom and 147 volumes by 2.2% on average. Its competing phases and elements may have used any of our builds. Put on one zero, their energies agreed within 0.13 meV per atom in nine of ten, but about one magnetic run in fifty ended in another state."}, "notes": ["A learned potential took the relaxation's first steps, and DFT finished it. No distortion of lower symmetry was looked for, except any that an order of spins or orbitals brings, so the crystal may be unstable against one.", "The values with spin–orbit coupling rest on a further run, with no atom moved and the spins started along c. All the others leave it out. With Pa to Cm we haven't tested the coupling's effect on the formation energy against measurement, and it can differ much between functionals and between programs.", "The hull is built from a list of measured and predicted phases of these elements, in the same method. Most of those were relaxed by a learned potential and then loosely by DFT, which in a few left the potential's cell as it was.", "In our tests the cohesive energies of Th to Cm missed by up to 1 eV per atom.", "A label such as Se1 counts that element's sites, in the structure's order.", "The formation energy is relative to bcc K, bcc Li, tetragonal Pa and trigonal Se.", "Our list of phases has no other structure of this formula, so none was compared.", "Few compounds of Pa have been made, so a missing competing phase is likelier than usual.", "A partly filled 5f shell has several states in r²SCAN, and a calculation can end in one that is up to 0.1 eV per atom above the lowest, with another gap and another ranking of the magnetic orders.", "The moments on protactinium are the spins alone, without the orbital moment, which opposes the spin and is usually as large or larger. The real moments on protactinium, and their order, may be quite different, or they may vanish.", "Protactinium has no stable isotope, so this crystal is radioactive.", "Its gap is called direct or indirect in the zone of the magnetic cell, which is twice as large as the crystal's primitive cell and folds its bands. r²SCAN puts the filled 5f levels of protactinium too high and the empty ones too low, so the real gap may be much wider than r²SCAN's.", "With spin–orbit coupling a gap in r²SCAN+rVV10 is usually too narrow, so it needn't be nearer the real one than the gap without.", "r²SCAN+rVV10 can choose the wrong magnetic order, or give one to a crystal that really has none."], "caution": "Some of these results are doubtful; see the notes after them.", "structure": {"cell": {"a": 8.949, "b": 4.264, "c": 9.323, "beta": 104.51}, "sites": [["K", "2e", 0.2002, 0.25, 0.2506], ["Li", "2e", 0.0796, 0.25, 0.5911], ["Pa", "2e", 0.6798, 0.25, 0.1598], ["Se", "2e", 0.1185, 0.25, 0.8715], ["Se", "2e", 0.543, 0.25, 0.8385], ["Se", "2e", 0.7923, 0.25, 0.4655]], "relaxed_in": "r²SCAN+rVV10", "before_relaxation": {"source": "a calculated one from the Alexandria database", "space_group": "P2_1/m", "cell": {"a": 9.204, "b": 4.231, "c": 9.491, "beta": 106.55}, "sites": [["K", "2e", 0.203, 0.25, 0.2513], ["Li", "2e", 0.079, 0.25, 0.5942], ["Pa", "2e", 0.6748, 0.25, 0.1555], ["Se", "2e", 0.1256, 0.25, 0.8721], ["Se", "2e", 0.539, 0.25, 0.8384], ["Se", "2e", 0.793, 0.25, 0.4604]]}}, "values": {"formation_energy_eV_per_atom": -1.583, "energy_above_hull_meV_per_atom": 17, "cohesive_energy_eV_per_atom": 4.5, "band_gap_eV": 0.72, "gap_is_direct": false, "least_direct_gap_eV": 0.73, "density_g_per_cm3": 4.96, "volume_Å3_per_atom": 28.7, "magnetic_order": "antiferromagnetic", "kind_of_order_is_decided_in_this_method": true, "net_moment_μB_per_formula_unit": 0.0, "formation_energy_with_spin_orbit_eV_per_atom": -1.581, "band_gap_with_spin_orbit_eV": 0.56, "dimensions_of_bonding": 3, "is_polar": false, "nearest_neighbours_Å": {"Li–Se": 2.54, "Pa–Se": 2.77, "K–Se": 3.39}, "neighbours": {"K": "7 Se (4 at 3.39, 1 at 3.42 and 2 at 3.51 Å)", "Li": "4 Se (3 at 2.54 and 1 at 2.55 Å) [LiSe₄ tetrahedron, angles 105 to 114°]", "Pa": "6 Se at 2.77 to 2.94 Å [PaSe₆ octahedron, angles 84 to 97°]", "Se1": "1 Li at 2.55 Å, 2 Pa at 2.86 Å and 3 K (1 at 3.42 and 2 at 3.51 Å)", "Se2": "3 Pa (2 at 2.92 and 1 at 2.94 Å) and 2 K at 3.39 Å", "Se3": "3 Li at 2.54 Å, 1 Pa at 2.77 Å and 2 K at 3.39 Å"}, "shortest_distances_of_other_pairs_Å": {"Li–Li": 2.87, "Li–Pa": 3.47, "K–Li": 3.6}, "lowest_mixture_of_other_formulas": [{"formula": "KLiPa2Se5", "space_group": "I4/mcm", "share_of_atoms": 0.5, "formation_energy_eV_per_atom": -1.619, "structure_is_from": "Alexandria"}, {"formula": "K2PaSe3", "space_group": "C2/m", "share_of_atoms": 0.333, "formation_energy_eV_per_atom": -1.662, "structure_is_from": "Alexandria"}, {"formula": "Li2Se", "space_group": "Fm-3m", "share_of_atoms": 0.167, "formation_energy_eV_per_atom": -1.42, "structure_is_from": "the Materials Project"}], "energy_above_that_mixture_meV_per_atom": 17}, "notes_on_the_results": {"notes": ["Through its 4 Se, Li shares edges with 2 Li and 2 Pa, and corners with 2 Li (Li–Se–Li 114°) and 1 Pa. Through its 6 Se, Pa shares edges with 2 Li and 4 Pa, and a corner with 1 Li. That count leaves out K.", "Spin–orbit coupling changes the gap by at most a third, and on average narrows the direct gaps by under a third of the least one, so the bands are taken not to be inverted by it. Its band edges weren't searched for again with spin–orbit coupling, so its gap with that may be too wide."]}, "run_times": {"relaxation_and_ground_state": ["The learned potential PET-MAD, first guess at the structure, which DFT may not use (12 atoms): 16 s on 4 vCPUs (AMD EPYC).", "r²SCAN+rVV10 single point (12 atoms, 24 k-points, spin-polarised): 30 s on 4 vCPUs (Intel Xeon).", "r²SCAN+rVV10 single point, 12 runs: from 4 s (12 atoms, 100 k-points, light settings) to 96 s (24 atoms, 72 k-points, spin-polarised) on 16 vCPUs, summing to 5.6 min.", "r²SCAN+rVV10 relaxation, 3 runs (spin-polarised): from 10 s (12 atoms, 120 k-points, 2 steps) to 77 s (24 atoms, 30 k-points, 6 steps) on 16 vCPUs, summing to 2.0 min.", "r²SCAN+rVV10 single point, 3 runs (spin-polarised, light settings): from 65 s (24 atoms, 60 k-points) to 3.2 min (24 atoms, 50 k-points) on 16 vCPUs (Intel Xeon), summing to 6.7 min.", "r²SCAN+rVV10 single point with band energies, 3 runs (24 atoms, spin-polarised): from 74 s (3×3×3 k-mesh, bands at 12 k-points) to 2.8 min (72 k-points, bands at 126 k-points) on 16 vCPUs (Intel Xeon), summing to 6.1 min.", "r²SCAN+rVV10+SOC single point with band energies (24 atoms, 3×3×3 k-mesh, bands at 12 k-points): 2.9 min on 16 vCPUs (Intel Xeon).", "Together these used 6.3 vCPU-hours."]}}